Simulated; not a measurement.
{"formula": "Hf2NbRu3", "space_group": "P4/mmm", "property": "orbital make-up of the electronic states", "method": {"name": "r²SCAN, with Löwdin's projections of the states", "program": "our DFT code", "known_error": "In our tests on 61 crystals, our DFT code and VASP agreed within 0.05 eV on a centre and 1 point on a share nine times in ten, but another choice of orbitals often changes a share by 10 to 60% of itself, and typically moves a centre by 0.1 eV, or by 0.3 for an early metal's d and 0.7 for a metal's p."}, "notes": ["Our DFT code projects the states on free atoms' orbitals, made orthogonal by Löwdin's method, and our own script averages over energy, so counts and shares are approximate.", "A shell's centre is the mean energy of the middle 80% of its filled states, over all its element's atoms, and its marks are the means around their 10% and 90% points. Its count includes its share of the bonds, so a formally empty shell has one too.", "Energies are from the Fermi level, and states are counted down to −12 eV, or −17 for Hf 5d and Nb 4d. A shell may have gaps between its marks, so its centre is a mean and needn't be a level. Weight in a distant band can pull a mark far out, and the centre too.", "Densities of states are of both spins, and are converged to about 5%, except beside narrow peaks and in dips. Those at the Fermi level are averaged over about 0.1 eV, so beside a steep edge they take in its tail.", "The rest of the states lies in shells that aren't named, such as most elements' outer s, or in no orbital, as between the atoms. Most metals' empty p shells aren't projected on, so their neighbours' counts and shares take in part of that weight.", "These states are calculated without spin–orbit coupling, which would split Hf 5d."], "structure": {"cell": {"a": 3.203, "c": 9.622}, "sites": [["Hf", "2g", 0, 0, 0.3316], ["Nb", "1a", 0, 0, 0], ["Ru", "1d", 0.5, 0.5, 0.5], ["Ru", "2h", 0.5, 0.5, 0.1633]], "relaxed_in": "r²SCAN", "starting_structure": "a calculated one from the Alexandria database"}, "values": {"filled_shells": {"Hf 5d": {"electrons_per_atom": 2.9, "centre_eV": -3.42, "lower_mark_eV": -5.2, "upper_mark_eV": -1.5}, "Nb 4d": {"electrons_per_atom": 4.0, "centre_eV": -3.45, "lower_mark_eV": -5.2, "upper_mark_eV": -0.9}, "Ru 4d": {"electrons_per_atom": 7.3, "centre_eV": -3.31, "lower_mark_eV": -5.0, "upper_mark_eV": -1.8}}, "states_at_the_fermi_level_per_eV_per_atom": 0.57, "mean_states_per_eV_per_atom_in_ranges_from_the_fermi_level": {"−1.5 to 0 eV": 0.29, "−0.3 to 0 eV": 0.35, "0 to 0.3 eV": 0.91, "0 to 1.5 eV": 1.24}, "shares_at_the_fermi_level_percent": {"Ru 4d": 56, "Nb 4d": 29, "Hf 5d": 10, "the rest": 5}, "states_at_the_fermi_level_per_eV_per_atom_of_its_element": {"Hf 5d": 0.17, "Nb 4d": 0.98, "Ru 4d": 0.63}}, "ground_state": {"method": "r²SCAN", "program": "our DFT code", "energy_above_hull_meV_per_atom": 34, "magnetic_order": "none"}, "notes_on_the_results": {"notes": ["Within 1.5 eV of the Fermi level the density of states, per eV and atom and averaged over about 0.1 eV, is highest (1.44) at +1.10 eV. Within 1.5 eV of the Fermi level it is lowest (0.23) at −0.35 eV."]}, "run_times": {"this_property": ["Our DFT code, r²SCAN single point with density of states (6 atoms, 484 k-points, 2,800-point k-mesh for the density of states): 31 s on 4 vCPUs (AMD EPYC)."]}}